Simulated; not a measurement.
{"formula": "TlYVCl6", "space_group": "P-31c", "property": "lattice thermal conductivity", "of": {"temperature_K": 600}, "method": {"name": "the phonons' Boltzmann equation by relaxation times, with three-phonon and isotope scattering but none by spins, and wave-like tunnelling between branches, on forces from r²SCAN+U+rVV10", "program": "The DFT code and phono3py 4.13, with our own scripts for the force constants", "known_error": "In our tests near 300 K, some in PBEsol, crystals that were too anharmonic for this method or had imaginary modes came out at 0.3 to 4 times the measured value."}, "notes": ["The crystal is taken as perfectly ordered, and any mixing of its elements on one kind of site, as in a solid solution, would usually lower the conductivity, and greatly if their masses differ widely.", "The forces are those of the antiferromagnetic state that was calculated, at 0 K. Heat that the spins carry is left out, and so is their scattering of phonons. That scattering would lower the lattice's part, above all where the spins are disordered. In our test at 300 K, MnF₂, MnO and MnTe, and NiO and Fe₂O₃ with a U, came out at 0.7 to 1.4 times their measured conductivities, but Cr₂O₃ at 3.4 times.", "Wavevectors q are in the reciprocal axes of the conventional cell.", "The vibrations are calculated without spin–orbit coupling, which can shift them with such heavy atoms.", "The remaining notes are on the crystal's structure and ground state.", "In our tests on five chlorides and bromides, the gap in r²SCAN with a U was up to 1.5 eV too narrow.", "With spin–orbit coupling a gap in r²SCAN+U+rVV10 is usually too narrow, so it needn't be nearer the real one than the gap without.", "r²SCAN+U+rVV10 can choose the wrong magnetic order, or give one to a crystal that really has none."], "caution": "Some of these results are doubtful; see the notes after them.", "values": {"conductivity_W_per_m_K": null}, "structure": {"cell": {"a": 6.65, "c": 13.768}, "sites": [["Tl", "2b", 0, 0, 0], ["Y", "2c", "1/3", "2/3", 0.25], ["V", "2d", "2/3", "1/3", 0.25], ["Cl", "12i", 0.0156, 0.3767, 0.6432]], "relaxed_in": "r²SCAN+U+rVV10 (U = 1 eV on V)", "starting_structure": "a calculated one from the Alexandria database"}, "ground_state": {"method": "r²SCAN+U+rVV10", "program": "dft", "energy_above_hull_meV_per_atom": 41, "magnetic_order": "antiferromagnetic", "kind_of_order_is_decided_in_this_method": false}, "notes_on_the_results": {"notes": ["The conductivity isn't settled, since the fitted force constants give imaginary phonons, among them one of 10i cm⁻¹ at q = (1/3, 0, 0) (in the Brillouin zone of P-31c), with 69% of its kinetic energy on Cl and 12% on Y, which may be the fit's error or a real instability.", "With the imaginary modes simply left out, phono3py gives 0.35 W/(m K) at 600 K, as a mean over directions, with principal values from 0.24 to 0.41. That is by relaxation times and tunnelling, and without four-phonon scattering. It may be far off, and counts as no value. In our test in DFT, five real crystals with modes of up to 110i cm⁻¹ came out at 0.3 to 1.9 times their measured conductivities.", "Its harmonic spectrum, by frozen waves, leaves it unsettled whether any mode is imaginary. The lowest came out at 9i cm⁻¹ at q = (1/3, 0, 0).", "The remaining notes are on the crystal's structure and ground state.", "The magnetic order is undecided, since the lowest states are too close to rank with confidence.", "The gap depends on the order: in r²SCAN+U+rVV10 and on the same k-points, another state, with a net moment of 3.0 μB per formula unit, has a gap that is 0.12 eV narrower."]}, "run_times": {"this_property": ["Drawing of randomly displaced supercells: 2 s on 4 vCPUs (AMD EPYC).", "r²SCAN+U+rVV10 single point, 82 runs (spin-polarised): from 15 s (54 atoms, 2 k-points) to 2.2 min (90 atoms, 2 k-points) on 16 vCPUs (Intel Xeon), summing to 56 min.", "PBEsol+U single point (18 atoms, 32 k-points, spin-polarised): 23 s on 4 vCPUs (Intel Xeon).", "PBEsol+U relaxation, 2 runs (18 atoms, spin-polarised): 17 s (108 k-points, 2 steps) and 22 s (32 k-points, 7 steps) on 16 vCPUs (Intel Xeon).", "PBEsol+U single point with band energies, 3 runs (18 atoms, 108 k-points, spin-polarised): from 39 s (bands at 40 k-points) to 60 s (bands at 71 k-points) on 16 vCPUs (Intel Xeon), summing to 2.6 min.", "PBEsol+U DFPT permittivity and Born charges with their ground state (18 atoms, 32 k-points, further k-points of its own for the field's response, spin-polarised): 36 s on 16 vCPUs (Intel Xeon).", "phono3py, harmonic phonons, after a fit of force constants to given forces (18 atoms, 405 q-points): 70 s on 16 vCPUs (AMD EPYC).", "phono3py, phonon Boltzmann transport by relaxation times with three-phonon scattering, after a fit of force constants to given forces (18 atoms, 405 q-points): 2.6 min on 16 vCPUs (AMD EPYC).", "Together these used 17 vCPU-hours."]}}